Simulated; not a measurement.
{"formula": "C14H15O22S4Sc3", "space_group": "P-1", "property": "refractive index and optical absorption", "method": {"name": "r²SCAN+rVV10 by independent particles, moved to HSE06's gap, without excitons, local fields, phonons or spin–orbit coupling", "program": "dft", "known_error": "In our tests on 54 crystals with direct gaps over 1.2 eV, it missed the refractive index measured below the gap by 3% on average, while Abbe numbers were about a quarter too high, and absorption near the edge was often only half the measured."}, "notes": ["Local fields would lower the index and the absorption most for light polarised perpendicular to its layers. In our tests on four layered semiconductors, that index less the one within the layers was 0.2 to 0.6 too high, so a large birefringence may be half the real one, and a small one many times too small or of the wrong sign.", "Coordinates of k are in the reciprocal axes of the conventional cell.", "The remaining notes are on the crystal's structure and ground state.", "The gap in r²SCAN+rVV10 is typically 20 to 30% too narrow, by our tests."], "structure": {"cell": {"a": 7.384, "b": 9.182, "c": 9.662, "alpha": 100.47, "beta": 97.7, "gamma": 105.63}, "sites": [["Sc", "1a", 0, 0, 0], ["Sc", "2i", 0.0518, 0.3914, 0.2363], ["H", "1c", 0, 0.5, 0], ["H", "2i", 0.1231, 0.4231, 0.8749], ["H", "2i", 0.1764, 0.7837, 0.9921], ["H", "2i", 0.1875, 0.8241, 0.3453], ["H", "2i", 0.2576, 0.2719, 0.6105], ["H", "2i", 0.4269, 0.4953, 0.1573], ["H", "2i", 0.3994, 0.9179, 0.7999], ["H", "2i", 0.4252, 0.4119, 0.2871], ["C", "2i", 0.1466, 0.1065, 0.3367], ["C", "2i", 0.2218, 0.055, 0.4645], ["C", "2i", 0.2332, 0.9042, 0.4496], ["C", "2i", 0.2721, 0.1563, 0.5996], ["C", "2i", 0.2963, 0.8573, 0.5712], ["C", "2i", 0.3383, 0.1066, 0.7183], ["C", "2i", 0.3528, 0.9573, 0.7058], ["O", "2i", 0.011, 0.4594, 0.877], ["O", "2i", 0.0657, 0.7953, 0.9328], ["O", "2i", 0.1114, 0.2347, 0.3583], ["O", "2i", 0.1211, 0.0177, 0.2147], ["O", "2i", 0.1606, 0.5749, 0.428], ["O", "2i", 0.2098, 0.6244, 0.6887], ["O", "2i", 0.2718, 0.133, 0.9742], ["O", "2i", 0.3433, 0.4367, 0.2113], ["O", "2i", 0.3485, 0.3685, 0.8807], ["O", "2i", 0.4037, 0.7483, 0.0519], ["O", "2i", 0.4818, 0.6512, 0.5735], ["S", "2i", 0.2891, 0.6626, 0.5631], ["S", "2i", 0.3956, 0.2263, 0.8935]], "relaxed_in": "r²SCAN+rVV10", "starting_structure": "a measured one from the Crystallography Open Database"}, "values": {"refractive_index_at_long_wavelengths": 1.74, "electronic_permittivity": 3.04, "refractive_index_at_589_nm": 1.78, "refractive_index_at_589_nm_by_polarisation": {"at 26° from a": 1.61, "at 41° from b": 1.84, "at 38° from c": 1.88}, "birefringence_at_long_wavelengths": 0.23, "birefringence_at_589_nm": 0.262, "abbe_number": 28, "onset_of_direct_absorption_at_1_per_μm_eV": 4.69, "onset_above_band_gap_eV": 0.1, "onset_of_direct_absorption_at_10_per_μm_eV": 4.82, "direct_absorption_at_589_nm_per_μm": 0, "efficiency_of_an_ideal_solar_cell_0.5_μm_thick_by_direct_absorption_percent": 0.0}, "ground_state": {"method": "r²SCAN+rVV10", "program": "dft", "energy_above_hull_meV_per_atom": 128, "magnetic_order": "none"}, "notes_on_the_results": {"notes": ["Every transition is moved up by 0.84 eV, which makes the least direct gap 4.60 eV, as in HSE06. That is also its band gap, to within 0.02 eV.", "The transition across r²SCAN+rVV10's least direct gap, at the zone-boundary point k = (−0.5, 0.5, 0.5), is forbidden or nearly so: its Kane energy 2|p|²/m is under 0.01 eV. The first transition at that point whose mean Kane energy is 1 eV or more lies 0.26 eV higher.", "Some polarisation reaches 1 per μm at 4.64 eV, and at 4.98 eV all of them do, a spread of 0.33 eV. The first polarisation lies at 27° from c and the last at 28° from a, 88° apart.", "Up to 12 eV, the mean ε₂, smoothed by 0.1 eV, has peaks of 2.3 at 5.0 eV, 2.5 at 5.5 eV, 3.2 at 5.8 eV and 2.6 at 11.0 eV.", "The onsets share the error of HSE06's gap. In our tests on crystals other than halides to which it gave 4 to 6 eV, HSE06 missed 14 measured band gaps by 0.4 eV on average, nearly always too narrow, and 28 edges of absorption by as much, either way."]}, "run_times": {"this_property": ["HSE06 single point with band energies (58 atoms, 12 k-points, bands at 6 k-points): 24 s on 32 vCPUs (AMD EPYC).", "r²SCAN+rVV10 single point with independent-particle optics (58 atoms, 36 k-points, 289 bands, k·p interpolation between the k-points): 73 s on 16 vCPUs (AMD EPYC).", "r²SCAN+rVV10 single point with independent-particle optics (58 atoms, 36 k-points, 1 k-point for the optics, 104 empty bands): 43 s on 16 vCPUs (AMD EPYC).", "Together these used 44 vCPU-minutes."]}}